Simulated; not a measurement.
{"formula": "Ti2CS", "space_group": "P6_3/mmc", "property": "sound speeds, the Debye temperature, and rough estimates of the thermal conductivity", "method": {"name": "Christoffel's equation for sound, starting from the crystal as relaxed in r²SCAN", "program": "dft", "run_in": "r²SCAN", "by_quantity": ["Debye temperature, longitudinal speed of sound, transverse speed of sound: r²SCAN, from the elastic constants"], "in_general": "The elastic constants, from strained cells in the ground state's own method, give the speeds and the Debye temperature. Cahill's model gives the conductivity of a glass, and Slack's formula a rough one for the crystal, with no scattering calculated and the anharmonicity guessed from Poisson's ratio. In our test on 51 measured crystals, with r²SCAN's elastic constants, Slack's was typically off by a factor of 2.6, either way. The ground state's own program gives the stresses. Our own scripts fit the elastic constants to them, and apply the published formulas."}, "structure": {"cell": {"a": 3.203, "c": 11.222}, "sites": [["Ti", "4f", "1/3", "2/3", 0.599], ["C", "2a", 0, 0, 0], ["S", "2c", "1/3", "2/3", 0.25]], "relaxed_in": "r²SCAN", "starting_structure": "a measured one from the Crystallography Open Database"}, "values": {"longitudinal_sound_speed_of_a_polycrystal_in_km/s": 8.99, "shear_sound_speed_of_a_polycrystal_in_km/s": 5.5, "Debye_mean_of_the_sound_speeds_in_km/s": 6.06, "highest_sound_speed_in_any_direction_in_km/s": 9.26, "lowest_sound_speed_in_any_direction_in_km/s": 5.18, "acoustic_impedance_of_a_polycrystal_in_MRayl": 41.9, "Debye_temperature_from_the_elastic_constants_in_K": 778, "least_lattice_thermal_conductivity_at_300_K_by_Cahill's_model_in_W/(m_K)": 1.47, "lattice_thermal_conductivity_at_300_K_by_Slack's_formula_in_W/(m_K)": null}, "notes_on_the_results": {"notes": ["Sound, from the elastic constants by the DFT code's r²SCAN: in a polycrystal 8.99 km/s lengthwise and 5.50 in shear, from a bulk modulus of 189 GPa, a shear modulus of 141 GPa and a density of 4.66 g/cm³. Its acoustic impedance is 41.9 MRayl.", "The three waves' speeds in km/s are 8.69, 5.93 and 5.18 along a; 9.01, 5.93 and 5.93 along c. Over all directions they range from 5.18 to 9.26.", "Debye temperature: 778 K, from a mean speed of 6.06 km/s, which is over the single crystal's directions and weights the slowest waves most.", "Cahill's model gives 1.47 W/(m K) at 300 K for the conductivity that its lattice would have as a glass, which is roughly the least that it could have.", "In r²SCAN it is a metal, whose electrons carry and scatter heat, so Slack's estimate is left out."]}, "run_times": {"this_calculation": ["r²SCAN relaxation in a fixed cell for the elastic constants, 4 runs (8 atoms, 2,646 k-points): from 11 s (3 steps) to 1.7 min (4 steps) on 16 vCPUs, summing to 4.0 min."]}}